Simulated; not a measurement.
{"formula": "Rh2ZnAl8", "space_group": "C2/m", "property": "optical response and colour of a metal", "method": {"name": "r²SCAN", "program": "dft", "known_error": "In our tests on 21 metals, its reflectance near 633 nm missed the measured one by 4 percentage points in the median, but by 19 to 28 in copper, TiN and AuAl₂, and in an earlier test by 38 in VN."}, "notes": ["The spectrum is that of independent particles, without local fields or spin–orbit coupling. The free electrons' damping isn't calculated, but taken as 0.1 eV. The transitions between bands are smeared by 0.1 eV, and their lifetimes, which would smooth peaks and dips, are left out.", "A reflectance is a flat surface's at normal incidence, and the colour is that of its mirror reflection in daylight. They and ε are means over polarisations. The film is free-standing and has that mean ε, and the sunlight is AM1.5G. The sphere is far smaller than the wavelength, and a value for a range is a mean over photon energy.", "The lowest plasmon is taken as the first energy at which ε₁ rises through zero with an ε₂ under 2, or under 5 if that zero is sharp. The strongest peak of energy loss can lie far higher. Over 8 eV ε₁ often grazes zero, so the plasmon can be many eV wide, and another zero could have counted. Its energy hasn't been tested against measurement."], "structure": {"cell": {"a": 6.917, "b": 13.821, "c": 4.723, "beta": 131.95}, "sites": [["Rh", "4g", 0, 0.3405, 0], ["Zn", "2a", 0, 0, 0], ["Al", "4h", 0, 0.104, 0.5], ["Al", "4i", 0.4347, 0, 0.6872], ["Al", "8j", 0.2464, 0.3184, 0.7515]], "relaxed_in": "r²SCAN", "starting_structure": "a calculated one from the Alexandria database"}, "values": {"unscreened_plasma_energy_of_free_electrons_eV": 4.58, "least_unscreened_plasma_energy_over_polarisations_eV": 3.94, "polarisation_of_plasmon_and_onset": "in the direction in which the crystal conducts best", "lowest_plasmon_eV": 17.74, "interband_onset_eV": null, "reflectance_percent": {"450 nm": 59, "550 nm": 59, "633 nm": 60, "650 nm": 59}, "permittivity_at_633_nm": {"ε1": 2.0, "ε2": 32}, "interband_ε2": {"0.5 eV": 47, "0.75 eV": 46, "1 eV": 42, "1.25 eV": 32, "1.5 eV": 28, "2 eV": 31, "3 eV": 23, "5 eV": 8.5}, "colour_CIELAB": {"L*": 81, "a*": 1, "b*": 0, "C*": 1}, "sunlight_absorbed_by_an_opaque_piece_percent": 39, "daylight_through_a_10_nm_film_percent": 15, "width_of_hyperbolic_range_eV": 0.0, "absorption_of_a_small_sphere_in_water_um2_per_um3": {"400 to 700 nm": 9.9, "700 to 1350 nm": 4.2}, "mean_interband_ε2_from_800_to_2500_nm": 39}, "ground_state": {"method": "r²SCAN", "program": "dft", "energy_above_hull_meV_per_atom": 51, "magnetic_order": "none"}, "notes_on_the_results": {"notes": ["The free electrons' plasma energy is 4.58 eV (5.5 along b, 4.1 at 3° from a and 3.9 nearly perpendicular to the ab plane). The plasmon is given for light polarised in the direction in which the crystal conducts best. That polarisation's ε₁ first rises through zero at 1.52 eV, but with an ε₂ of 28 that is too damped to count as a plasmon. The lowest zero that is sharp, or has little loss, is the plasmon at 17.74 eV.", "For light polarised in the direction in which the crystal conducts best, the ε₂ of the transitions between bands is already over 1 at 0.3 eV, the lowest energy that is looked at, so no onset is given. A clear window, in which it stays under 1 just above the plasmon, is looked for only where the plasmon lies under 5 eV.", "At 633 nm, by axis, ε is −1.2 + 36i at 22° from a, 0.90 + 33i along b and 6.4 + 26i at 64° from c. Depending on the polarisation, the reflectance runs from 55 to 63%, a contrast of 9 points by the unrounded values.", "The absorption of a small sphere of it in water has no strong, clear peak between 0.5 and 5 eV, but rises to 57 μm² per μm³ by 5 eV. The sphere's plasmon needs ε₁ near −3.5 and a small ε₂.", "From 0.63 eV to 1.52 eV, ε₁ is negative for one polarisation and positive for another, and that is the widest of several such stretches. But to count as hyperbolic it has to be larger in size than ε₂ in both, and no such range is 0.05 eV wide. Within that stretch it comes nearest at 0.82 eV, where ε is −17 + 57i along b and 12 + 47i along c."]}, "run_times": {"this_property": ["r²SCAN single point with independent-particle optics (11 atoms, 360 k-points, 180-point k-mesh for the optics, 98 bands, k·p interpolation between the k-points): 27 s on 16 vCPUs (AMD EPYC)."]}}